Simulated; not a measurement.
{"formula": "BiAsO4", "space_group": "I4_1/a", "property": "shifts of the vibrations at Γ with pressure", "method": {"name": "harmonic modes at Γ, from force constants by perturbation theory in r²SCAN, in cells with 2% less and more volume, with the shape and atoms relaxed", "program": "The DFT code, with our own scripts for the modes and their slopes", "known_error": "In our tests on 14 insulators without moments, half of 62 measured slopes, all under 10 cm⁻¹ per GPa, were met within 0.4, and nine in ten within 1.1."}, "notes": ["A Grüneisen parameter is −d ln ν/d ln V, and a slope is that times the frequency over the bulk modulus, both at zero pressure and 0 K.", "In our tests, two codes' Grüneisen parameters differed by up to 0.15 for lines above 170 cm⁻¹, and mostly by up to 0.4 for those from 90 to 150, and none under 90 was compared. For a line near 90 cm⁻¹ that pressure softens fast, they were −5.9 and −4.4.", "Polar modes are taken at their transverse frequencies.", "The vibrations are calculated without spin–orbit coupling, which can shift them with such heavy atoms.", "The remaining notes are on the crystal's structure and ground state.", "With spin–orbit coupling a gap in r²SCAN is usually too narrow, so it needn't be nearer the real one than the gap without."], "values": {"highest_mode_slope_cm-1_per_GPa": 4.5, "highest_mode_gruneisen_parameter": 0.8, "least_gruneisen_parameter_of_modes_from_50_cm-1": -0.23, "modes": [{"frequency_cm-1": 77, "symmetry": "Eg", "allowed_in": "Raman", "gruneisen_parameter": 4.3, "slope_cm-1_per_GPa": 2.3, "kinetic_energy_and_motion": "Bi 95%"}, {"frequency_cm-1": 79, "symmetry": "Au", "allowed_in": "infrared", "gruneisen_parameter": 9.3, "slope_cm-1_per_GPa": 5.2, "kinetic_energy_and_motion": "Bi 40%, As 34%, O 26%; shifts AsO₄ groups"}, {"frequency_cm-1": 103, "symmetry": "Bg", "allowed_in": "Raman", "gruneisen_parameter": 2.2, "slope_cm-1_per_GPa": 1.6, "kinetic_energy_and_motion": "Bi 92%"}, {"frequency_cm-1": 121, "symmetry": "Eu", "allowed_in": "infrared", "gruneisen_parameter": 2.6, "slope_cm-1_per_GPa": 2.2, "kinetic_energy_and_motion": "O 53%, Bi 32%, As 15%"}, {"frequency_cm-1": 157, "symmetry": "Bg", "allowed_in": "Raman", "gruneisen_parameter": 3.1, "slope_cm-1_per_GPa": 3.4, "kinetic_energy_and_motion": "As 59%, O 34%; shifts AsO₄ groups"}, {"frequency_cm-1": 162, "symmetry": "Eg", "allowed_in": "Raman", "gruneisen_parameter": 0.9, "slope_cm-1_per_GPa": 1.0, "kinetic_energy_and_motion": "O 65%, As 32%; shifts AsO₄ groups"}, {"frequency_cm-1": 183, "symmetry": "Eu", "allowed_in": "infrared", "gruneisen_parameter": 1.38, "slope_cm-1_per_GPa": 1.8, "kinetic_energy_and_motion": "O 83%; turns AsO₄ groups"}, {"frequency_cm-1": 226, "symmetry": "Ag", "allowed_in": "Raman", "gruneisen_parameter": 0.9, "slope_cm-1_per_GPa": 1.4, "kinetic_energy_and_motion": "O 100%; turns AsO₄ groups"}, {"frequency_cm-1": 259, "symmetry": "Bu", "allowed_in": "neither Raman nor infrared", "gruneisen_parameter": 0.78, "slope_cm-1_per_GPa": 1.4, "kinetic_energy_and_motion": "O 100%; turns AsO₄ groups"}, {"frequency_cm-1": 263, "symmetry": "Eg", "allowed_in": "Raman", "gruneisen_parameter": 1.58, "slope_cm-1_per_GPa": 2.9, "kinetic_energy_and_motion": "O 68%, As 31%; turns AsO₄ groups"}, {"frequency_cm-1": 293, "symmetry": "Au", "allowed_in": "infrared", "gruneisen_parameter": -0.23, "slope_cm-1_per_GPa": -0.5, "kinetic_energy_and_motion": "O 82%, As 18%; bends AsO₄ groups"}, {"frequency_cm-1": 355, "symmetry": "Ag", "allowed_in": "Raman", "gruneisen_parameter": 0.98, "slope_cm-1_per_GPa": 2.5, "kinetic_energy_and_motion": "O 100%; bends AsO₄ groups"}, {"frequency_cm-1": 366, "symmetry": "Bg", "allowed_in": "Raman", "gruneisen_parameter": 0.56, "slope_cm-1_per_GPa": 1.4, "kinetic_energy_and_motion": "O 98%; bends AsO₄ groups"}, {"frequency_cm-1": 368, "symmetry": "Eu", "allowed_in": "infrared", "gruneisen_parameter": 0.43, "slope_cm-1_per_GPa": 1.1, "kinetic_energy_and_motion": "O 66%, As 33%; bends AsO₄ groups"}, {"frequency_cm-1": 411, "symmetry": "Eg", "allowed_in": "Raman", "gruneisen_parameter": 0.75, "slope_cm-1_per_GPa": 2.2, "kinetic_energy_and_motion": "O 85%; bends AsO₄ groups"}, {"frequency_cm-1": 439, "symmetry": "Au", "allowed_in": "infrared", "gruneisen_parameter": 0.73, "slope_cm-1_per_GPa": 2.3, "kinetic_energy_and_motion": "O 89%; bends AsO₄ groups"}, {"frequency_cm-1": 454, "symmetry": "Bg", "allowed_in": "Raman", "gruneisen_parameter": 0.72, "slope_cm-1_per_GPa": 2.3, "kinetic_energy_and_motion": "O 90%; bends AsO₄ groups"}, {"frequency_cm-1": 456, "symmetry": "Bu", "allowed_in": "neither Raman nor infrared", "gruneisen_parameter": 1.33, "slope_cm-1_per_GPa": 4.3, "kinetic_energy_and_motion": "O 100%; bends AsO₄ groups"}, {"frequency_cm-1": 719, "symmetry": "Bg", "allowed_in": "Raman", "gruneisen_parameter": 0.88, "slope_cm-1_per_GPa": 4.4, "kinetic_energy_and_motion": "O 77%, As 23%; stretches As–O antisymmetrically"}, {"frequency_cm-1": 740, "symmetry": "Au", "allowed_in": "infrared", "gruneisen_parameter": 0.99, "slope_cm-1_per_GPa": 5.2, "kinetic_energy_and_motion": "O 84%, As 16%; stretches As–O antisymmetrically"}, {"frequency_cm-1": 743, "symmetry": "Eu", "allowed_in": "infrared", "gruneisen_parameter": 0.92, "slope_cm-1_per_GPa": 4.8, "kinetic_energy_and_motion": "O 79%, As 21%; stretches As–O antisymmetrically"}, {"frequency_cm-1": 752, "symmetry": "Eg", "allowed_in": "Raman", "gruneisen_parameter": 0.97, "slope_cm-1_per_GPa": 5.1, "kinetic_energy_and_motion": "O 81%, As 19%; stretches As–O antisymmetrically"}, {"frequency_cm-1": 801, "symmetry": "Bu", "allowed_in": "neither Raman nor infrared", "gruneisen_parameter": 0.79, "slope_cm-1_per_GPa": 4.5, "kinetic_energy_and_motion": "O 100%; stretches As–O symmetrically"}, {"frequency_cm-1": 808, "symmetry": "Ag", "allowed_in": "Raman", "gruneisen_parameter": 0.8, "slope_cm-1_per_GPa": 4.5, "kinetic_energy_and_motion": "O 100%; stretches As–O symmetrically"}], "bulk_modulus_GPa": 142, "percent_change_of_axes_for_1_percent_of_volume": {"a": 0.26, "c": 0.48}}, "structure": {"origin_choice": 2, "cell": {"a": 5.096, "c": 11.702}, "sites": [["Bi", "4a", 0, 0.25, 0.125], ["As", "4b", 0, 0.25, 0.625], ["O", "16f", 0.14, 0.0044, 0.7023]], "relaxed_in": "r²SCAN", "starting_structure": "a calculated one from the Materials Project"}, "ground_state": {"method": "r²SCAN", "program": "dft", "energy_above_hull_meV_per_atom": 0, "magnetic_order": "none"}, "notes_on_the_results": {"notes": ["A separate calculation of its harmonic spectrum, by frozen waves, found no imaginary mode at its own wavevectors.", "The remaining notes are on the crystal's structure and ground state.", "Without spin–orbit coupling, a wide gap in r²SCAN of an oxide of Bi is typically within about 10% of the measured edge of absorption."]}, "run_times": {"this_property": ["r²SCAN relaxation in a fixed cell, 5 runs (12 atoms, 256 k-points): from 6 s (1 step) to 12 s (2 steps) on 16 vCPUs (AMD EPYC), summing to 46 s.", "r²SCAN DFPT Γ-point phonons with their ground state, 3 runs (12 atoms, 75 k-points): 25 to 30 s each on 16 vCPUs (Intel Xeon), summing to 80 s.", "Together these used 34 vCPU-minutes."]}}